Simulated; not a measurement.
{"material": "Os(0001) on Ta₃N₅(110) (pseudobrookite structure)", "family": "metal films on covalent crystals", "design": {"metal": "Os(0001)", "substrate": "Ta3N5(110)"}, "interface": "Os(0001) on Ta₃N₅(110) (pseudobrookite structure)", "metal_structure": "hcp", "model": "A clean film on a clean face, at 0 K. It is strained to a common cell with at least six of its atoms to a layer, and never to a smaller one or a multiple of that, even where the two lattices match, so it usually meets the face at many different sites. The work of adhesion is the work to part them, or twice the metal's surface energy if that is less. The contact angle follows from it by the Young–Dupré equation.", "method": "r²SCAN+rVV10 with PAW at 450 eV, in the DFT code. The learned potential PET-MAD searched for the face's reconstruction and the film's placing, and DFT relaxed the lowest that it found, with the ceramic's lower half held and the film's outer layers rigid. There is no dipole correction. Each material's crystal and surface energy, and an insulator's band edges, were calculated once beforehand, and aren't among this design's timed runs.", "check_against_measurements": {"summary": "This method failed its check. The work of adhesion was compared with published wetting, mostly read at second hand. Nearly all is of liquid drops, whose works were divided by 0.78, the median ratio of the liquids' measured tensions to the calculated surface energies. On 27 pairs, changes were 0.65 J/m² off, where 0.45 was allowed and predicting none gives 0.61, and the values were 0.7 J/m² too high on average, perhaps because the measured faces were oxidised. Changes of metal on one crystal were 0.44 off, against 0.70, and changes of crystal 0.92, against 0.36. The angle was not scored, and the height and the barrier are unchecked. Only six of the listed crystals were compared, and no film of Sb, Bi or a compound.", "properties": {}}, "warnings": ["A barrier below about 1 eV may be no barrier at all, since r²SCAN's Fermi level stops near its own conduction edge, which lies up to 0.8 eV below HSE06's."], "work_of_adhesion_J_per_m2": 2.19, "work_to_part_J_per_m2": 2.19, "work_to_part_before_sides_relax_J_per_m2": 3.35, "work_to_part_by_PET_MAD_J_per_m2": 1.52, "given_back_as_sides_relax_J_per_m2": {"film": 0.16, "ceramic": 1.0}, "contact_angle_degrees": 114, "metal_surface_energy_J_per_m2": 3.64, "ceramic_surface_energy_mean_of_both_faces_J_per_m2": 1.48, "first_layer_above_highest_ceramic_atom_angstrom": 1.51, "first_layer_to_nearest_ceramic_atom": {"Os–N": {"least_angstrom": 2.03, "mean_angstrom": 2.51, "film_atoms": 18, "film_atoms_near_the_least": 11, "near_means_within_angstrom": 0.35}, "Os–Ta": {"least_angstrom": 2.57, "mean_angstrom": 3.08, "film_atoms": 18, "film_atoms_near_the_least": 6, "near_means_within_angstrom": 0.35}}, "in_the_top_angstrom_of_a_cell_of_the_bare_face": "5 N and 3 Ta", "area_angstrom2": 112.4, "film_principal_strains": [0.0215, -0.0529], "angle_as_laid_between_film_shortest_in_plane_bond_and_face_shortest_repeat_degrees": 0.0, "k_mesh": [5, 2, 1], "electron_barrier_with_HSE06_edges_eV": 0.6, "ceramic_HSE06_gap_on_its_mesh_eV": 2.29, "barrier_range_over_the_middle_atoms_eV": 0.31, "barrier_definition": "The bulk's HSE06 conduction edge, lined up on the electrostatic potential at the slab's middle atoms, less the slab's r²SCAN+rVV10 Fermi level. The range is the span of those atoms' line-ups. That span is between single sites of a thin, relaxed slab, and isn't the mean's error. In 173 test designs the innermost atoms alone moved the mean by at most about 0.25 eV.", "bulk_HSE06_and_r2SCAN_edges_seconds_on_16_CPUs": 50, "crystals": ["Ta₃N₅ is indexed in Cmcm, with a = 3.869 Å, b = 10.242 Å, c = 10.269 Å, as DFT relaxed it. It started from the Crystallography Open Database's entry 1005006, which PET-MAD relaxed first."], "structure_relaxed_by_PET_MAD": {"cell_angstrom": [[0.0, 5.474, 0.0], [-20.538, 0.0, 0.0], [0.0, 0.0, 28.892]], "elements": ["N", "N", "N", "N", "N", "N", "Ta", "Ta", "Ta", "Ta", "Ta", "Ta", "N", "N", "N", "N", "N", "N", "N", "N", "Ta", "Ta", "Ta", "Ta", "Ta", "Ta", "N", "N", "N", "N", "N", "N", "N", "N", "N", "N", "N", "N", "Ta", "Ta", "Ta", "Ta", "Ta", "Ta", "N", "N", "N", "N", "N", "N", "N", "N", "Ta", "Ta", "Ta", "Ta", "Ta", "Ta", "N", "N", "N", "N", "N", "N", "N", "N", "N", "N", "N", "N", "Ta", "Ta", "Ta", "Ta", "Ta", "Ta", "N", "N", "N", "N", "N", "N", "N", "N", "Ta", "Ta", "Ta", "Ta", "Ta", "Ta", "N", "N", "N", "N", "N", "N", "Os", "Os", "Os", "Os", "Os", "Os", "Os", "Os", "Os", "Os", "Os", "Os", "Os", "Os", "Os", "Os", "Os", "Os", "Os", "Os", "Os", "Os", "Os", "Os", "Os", "Os", "Os", "Os", "Os", "Os", "Os", "Os", "Os", "Os", "Os", "Os", "Os", "Os", "Os", "Os", "Os", "Os", "Os", "Os", "Os", "Os", "Os", "Os", "Os", "Os", "Os", "Os", "Os", "Os", "Os", "Os", "Os", "Os", "Os", "Os", "Os", "Os", "Os", "Os", "Os", "Os", "Os", "Os", "Os", "Os", "Os", "Os"], "positions_angstrom": [[-0.776, 0.036, 5.5], [-11.045, 0.036, 5.5], [-4.36, 0.037, 5.501], [-14.629, 0.037, 5.501], [-7.702, 4.826, 5.829], [-17.972, 4.826, 5.829], [-2.567, 4.678, 6.057], [-12.836, 4.678, 6.057], [-5.754, 4.143, 6.212], [-16.023, 4.143, 6.212], [-9.651, 4.142, 6.213], [-19.92, 4.142, 6.213], [-1.256, 3.118, 6.431], [-11.525, 3.118, 6.431], [-3.881, 3.115, 6.414], [-14.15, 3.115, 6.414], [-9.062, 2.206, 6.679], [-19.332, 2.206, 6.679], [-6.342, 2.207, 6.684], [-16.611, 2.207, 6.684], [-4.527, 1.451, 7.017], [-14.796, 1.451, 7.017], [-0.609, 1.45, 7.02], [-10.878, 1.45, 7.02], [-7.702, 0.859, 7.236], [-17.971, 0.859, 7.236], [-2.568, 0.352, 7.558], [-12.837, 0.352, 7.558], [-9.551, 5.156, 7.774], [-19.82, 5.156, 7.774], [-5.855, 5.155, 7.775], [-16.124, 5.155, 7.775], [-0.764, 1.585, 9.109], [-11.033, 1.585, 9.109], [-4.371, 1.586, 9.109], [-14.64, 1.586, 9.109], [-7.702, 0.893, 9.326], [-17.972, 0.893, 9.326], [-2.568, 0.529, 9.588], [-12.837, 0.529, 9.588], [-5.751, 5.379, 9.769], [-16.02, 5.379, 9.769], [-9.652, 5.379, 9.769], [-19.921, 5.379, 9.769], [-1.223, 4.551, 10.082], [-11.492, 4.551, 10.082], [-3.912, 4.551, 10.082], [-14.181, 4.551, 10.082], [-9.053, 3.642, 10.419], [-19.317, 3.662, 10.432], [-6.359, 3.655, 10.413], [-16.622, 3.649, 10.428], [-4.514, 2.815, 10.688], [-14.781, 2.82, 10.692], [-0.624, 2.809, 10.692], [-10.884, 2.81, 10.683], [-7.695, 2.194, 10.892], [-17.986, 2.197, 10.906], [-2.563, 1.843, 11.161], [-12.836, 1.848, 11.122], [-9.484, 1.111, 11.377], [-19.792, 1.174, 11.35], [-5.884, 1.172, 11.345], [-16.196, 1.144, 11.387], [-0.735, 2.958, 12.785], [-11.007, 2.916, 12.743], [-4.4, 2.973, 12.756], [-14.618, 2.983, 12.775], [-7.696, 2.276, 12.957], [-18.002, 2.292, 12.997], [-2.588, 1.941, 13.214], [-12.848, 1.846, 13.162], [-5.775, 1.31, 13.362], [-16.01, 1.387, 13.394], [-9.696, 1.24, 13.397], [-19.908, 1.288, 13.379], [-1.212, 0.506, 13.795], [-11.513, 0.38, 13.64], [-3.935, 0.521, 13.752], [-14.223, 0.418, 13.485], [-9.136, 5.146, 14.549], [-19.31, 4.961, 13.698], [-6.408, 4.998, 13.702], [-16.576, 5.343, 14.589], [-4.519, 4.191, 14.364], [-14.714, 4.221, 14.412], [-0.621, 4.186, 14.357], [-10.959, 4.066, 14.377], [-7.708, 3.675, 14.399], [-17.983, 3.716, 14.486], [-2.589, 3.485, 14.629], [-12.817, 3.236, 14.768], [-9.522, 2.54, 14.868], [-19.695, 2.521, 15.097], [-5.954, 2.637, 15.028], [-16.148, 2.792, 14.848], [-20.908, 8.187, 16.869], [-20.968, 5.447, 16.938], [-23.243, 3.843, 16.694], [-23.259, 6.616, 16.912], [-25.517, 5.18, 16.954], [-27.759, 3.613, 16.971], [-25.543, 7.848, 16.857], [-27.789, 6.328, 16.967], [-30.028, 4.927, 16.783], [-32.499, 3.222, 16.776], [-30.066, 7.662, 16.84], [-32.381, 6.015, 16.901], [-34.627, 4.583, 16.985], [-36.925, 2.929, 16.847], [-34.647, 7.218, 16.97], [-36.978, 5.64, 16.746], [-39.24, 4.255, 16.99], [-39.247, 6.967, 16.886], [-20.252, 4.065, 19.058], [-20.215, 6.824, 19.058], [-22.525, 5.271, 19.027], [-22.506, 8.04, 18.991], [-24.763, 6.536, 19.062], [-27.061, 4.997, 19.083], [-24.77, 3.766, 19.0], [-27.055, 7.706, 19.07], [-29.358, 6.228, 19.015], [-31.628, 4.667, 18.978], [-29.346, 3.512, 18.986], [-31.62, 7.443, 18.982], [-33.884, 5.932, 19.079], [-36.218, 4.37, 19.002], [-33.909, 3.164, 19.074], [-36.212, 7.08, 19.014], [-38.457, 5.623, 19.019], [-38.47, 2.848, 19.029], [-20.974, 8.148, 21.236], [-20.974, 5.411, 21.236], [-23.257, 3.89, 21.236], [-23.257, 6.627, 21.236], [-25.539, 5.107, 21.236], [-27.821, 3.586, 21.236], [-25.539, 7.844, 21.236], [-27.821, 6.323, 21.236], [-30.103, 4.803, 21.236], [-32.385, 3.282, 21.236], [-30.103, 7.54, 21.236], [-32.385, 6.019, 21.236], [-34.667, 4.498, 21.236], [-36.949, 2.978, 21.236], [-34.667, 7.236, 21.236], [-36.949, 5.715, 21.236], [-39.231, 4.194, 21.236], [-39.231, 6.932, 21.236], [-20.214, 4.093, 23.392], [-20.214, 6.83, 23.392], [-22.496, 5.31, 23.392], [-22.496, 8.047, 23.392], [-24.778, 6.526, 23.392], [-27.06, 5.005, 23.392], [-24.778, 3.789, 23.392], [-27.06, 7.742, 23.392], [-29.342, 6.222, 23.392], [-31.624, 4.701, 23.392], [-29.342, 3.485, 23.392], [-31.624, 7.438, 23.392], [-33.906, 5.918, 23.392], [-36.188, 4.397, 23.392], [-33.906, 3.181, 23.392], [-36.188, 7.134, 23.392], [-38.47, 5.614, 23.392], [-38.47, 2.877, 23.392]]}, "structure_relaxed_by_DFT": {"cell_angstrom": [[0.0, 5.474, 0.0], [-20.538, 0.0, 0.0], [0.0, 0.0, 28.892]], "elements": ["N", "N", "N", "N", "N", "N", "Ta", "Ta", "Ta", "Ta", "Ta", "Ta", "N", "N", "N", "N", "N", "N", "N", "N", "Ta", "Ta", "Ta", "Ta", "Ta", "Ta", "N", "N", "N", "N", "N", "N", "N", "N", "N", "N", "N", "N", "Ta", "Ta", "Ta", "Ta", "Ta", "Ta", "N", "N", "N", "N", "N", "N", "N", "N", "Ta", "Ta", "Ta", "Ta", "Ta", "Ta", "N", "N", "N", "N", "N", "N", "N", "N", "N", "N", "N", "N", "Ta", "Ta", "Ta", "Ta", "Ta", "Ta", "N", "N", "N", "N", "N", "N", "N", "N", "Ta", "Ta", "Ta", "Ta", "Ta", "Ta", "N", "N", "N", "N", "N", "N", "Os", "Os", "Os", "Os", "Os", "Os", "Os", "Os", "Os", "Os", "Os", "Os", "Os", "Os", "Os", "Os", "Os", "Os", "Os", "Os", "Os", "Os", "Os", "Os", "Os", "Os", "Os", "Os", "Os", "Os", "Os", "Os", "Os", "Os", "Os", "Os", "Os", "Os", "Os", "Os", "Os", "Os", "Os", "Os", "Os", "Os", "Os", "Os", "Os", "Os", "Os", "Os", "Os", "Os", "Os", "Os", "Os", "Os", "Os", "Os", "Os", "Os", "Os", "Os", "Os", "Os", "Os", "Os", "Os", "Os", "Os", "Os"], "positions_angstrom": [[-0.776, 0.036, 5.5], [-11.045, 0.036, 5.5], [-4.36, 0.037, 5.501], [-14.629, 0.037, 5.501], [-7.702, 4.826, 5.829], [-17.972, 4.826, 5.829], [-2.567, 4.678, 6.057], [-12.836, 4.678, 6.057], [-5.754, 4.143, 6.212], [-16.023, 4.143, 6.212], [-9.651, 4.142, 6.213], [-19.92, 4.142, 6.213], [-1.256, 3.118, 6.431], [-11.525, 3.118, 6.431], [-3.881, 3.115, 6.414], [-14.15, 3.115, 6.414], [-9.062, 2.206, 6.679], [-19.332, 2.206, 6.679], [-6.342, 2.207, 6.684], [-16.611, 2.207, 6.684], [-4.527, 1.451, 7.017], [-14.796, 1.451, 7.017], [-0.609, 1.45, 7.02], [-10.878, 1.45, 7.02], [-7.702, 0.859, 7.236], [-17.971, 0.859, 7.236], [-2.568, 0.352, 7.558], [-12.837, 0.352, 7.558], [-9.551, 5.156, 7.774], [-19.82, 5.156, 7.774], [-5.855, 5.155, 7.775], [-16.124, 5.155, 7.775], [-0.764, 1.585, 9.109], [-11.033, 1.585, 9.109], [-4.371, 1.586, 9.109], [-14.64, 1.586, 9.109], [-7.702, 0.893, 9.326], [-17.972, 0.893, 9.326], [-2.568, 0.529, 9.588], [-12.837, 0.529, 9.588], [-5.751, 5.379, 9.769], [-16.02, 5.379, 9.769], [-9.652, 5.379, 9.769], [-19.921, 5.379, 9.769], [-1.223, 4.551, 10.082], [-11.492, 4.551, 10.082], [-3.912, 4.551, 10.082], [-14.181, 4.551, 10.082], [-9.048, 3.64, 10.402], [-19.305, 3.657, 10.392], [-6.352, 3.646, 10.404], [-16.618, 3.651, 10.414], [-4.508, 2.814, 10.732], [-14.777, 2.825, 10.71], [-0.603, 2.82, 10.707], [-10.892, 2.818, 10.693], [-7.694, 2.221, 10.896], [-17.978, 2.216, 10.909], [-2.572, 1.88, 11.133], [-12.823, 1.853, 11.095], [-9.487, 1.113, 11.363], [-19.778, 1.176, 11.316], [-5.882, 1.137, 11.346], [-16.182, 1.143, 11.36], [-0.69, 2.946, 12.757], [-11.017, 2.896, 12.73], [-4.459, 2.893, 12.819], [-14.605, 2.948, 12.756], [-7.648, 2.257, 12.93], [-17.984, 2.283, 12.962], [-2.544, 1.98, 13.186], [-12.867, 1.834, 13.151], [-5.824, 1.309, 13.331], [-15.986, 1.374, 13.357], [-9.737, 1.225, 13.367], [-19.869, 1.33, 13.339], [-1.203, 0.533, 13.777], [-11.516, 0.376, 13.722], [-3.868, 0.508, 13.69], [-14.225, 0.382, 13.437], [-9.112, 5.136, 14.482], [-19.292, 4.969, 13.632], [-6.322, 4.915, 13.709], [-16.552, 5.361, 14.576], [-4.426, 4.322, 14.346], [-14.711, 4.232, 14.434], [-0.601, 4.265, 14.343], [-10.936, 4.045, 14.382], [-7.74, 3.688, 14.389], [-17.964, 3.754, 14.445], [-2.529, 3.465, 14.609], [-12.793, 3.111, 14.789], [-9.478, 2.526, 14.81], [-19.634, 2.494, 15.073], [-6.264, 2.294, 15.335], [-16.143, 2.799, 14.802], [-20.769, 8.165, 16.858], [-20.826, 5.396, 16.892], [-23.084, 3.855, 16.69], [-23.085, 6.636, 16.891], [-25.347, 5.154, 16.886], [-27.588, 3.646, 16.869], [-25.347, 7.842, 16.829], [-27.606, 6.423, 16.838], [-29.866, 4.964, 16.757], [-32.361, 3.254, 16.745], [-29.958, 7.658, 16.81], [-32.241, 6.018, 16.869], [-34.492, 4.607, 16.927], [-36.814, 2.932, 16.819], [-34.49, 7.266, 16.918], [-36.86, 5.658, 16.725], [-39.085, 4.266, 16.975], [-39.126, 6.947, 16.846], [-20.093, 4.096, 19.029], [-20.07, 6.825, 19.006], [-22.355, 5.31, 18.987], [-22.352, 8.062, 18.97], [-24.611, 6.546, 19.005], [-26.91, 5.033, 18.999], [-24.623, 3.801, 18.971], [-26.9, 7.735, 19.027], [-29.184, 6.267, 18.942], [-31.463, 4.718, 18.962], [-29.189, 3.522, 18.929], [-31.472, 7.466, 18.945], [-33.73, 5.943, 19.008], [-36.05, 4.403, 18.953], [-33.761, 3.201, 19.024], [-36.052, 7.116, 18.954], [-38.312, 5.63, 18.99], [-38.319, 2.874, 19.006], [-20.816, 8.181, 21.147], [-20.816, 5.444, 21.147], [-23.098, 3.923, 21.147], [-23.098, 6.66, 21.147], [-25.38, 5.14, 21.147], [-27.662, 3.619, 21.147], [-25.38, 7.877, 21.147], [-27.662, 6.356, 21.147], [-29.944, 4.835, 21.147], [-32.226, 3.315, 21.147], [-29.944, 7.572, 21.147], [-32.226, 6.052, 21.147], [-34.508, 4.531, 21.147], [-36.79, 3.011, 21.147], [-34.508, 7.268, 21.147], [-36.79, 5.748, 21.147], [-39.072, 4.227, 21.147], [-39.072, 6.964, 21.147], [-20.056, 4.126, 23.303], [-20.056, 6.863, 23.303], [-22.338, 5.342, 23.303], [-22.338, 8.079, 23.303], [-24.62, 6.559, 23.303], [-26.902, 5.038, 23.303], [-24.62, 3.822, 23.303], [-26.902, 7.775, 23.303], [-29.184, 6.255, 23.303], [-31.466, 4.734, 23.303], [-29.184, 3.518, 23.303], [-31.466, 7.471, 23.303], [-33.748, 5.95, 23.303], [-36.03, 4.43, 23.303], [-33.748, 3.213, 23.303], [-36.03, 7.167, 23.303], [-38.312, 5.646, 23.303], [-38.312, 2.909, 23.303]]}, "notes_on_the_results": {"warnings": ["The ceramic's top, from which the height is taken, is at its highest N, and 0.36 Å above the bare face's. Of the atoms in its outer 1 Å, 4 of 10 N have risen by 0.15 to 0.50 Å, 2 of 6 Ta have risen by 0.13 to 0.18 Å and 4 of 10 N have sunk by 0.17 to 0.44 Å. The rest have kept their heights within 0.1 Å."]}, "run_times": ["search of a film's placings with PET-MAD (168 atoms): 276 s on 16 vCPUs (AMD EPYC).", "r²SCAN+rVV10 relaxation of a slab, 5 runs (72 to 168 atoms): 102 to 3,571 s each on 16 vCPUs (AMD EPYC, Intel Xeon).", "r²SCAN+rVV10 levels of a slab (168 atoms): 318 s on 16 vCPUs (AMD EPYC)."]}